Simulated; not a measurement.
{"formula": "BaAs2", "space_group": "Pc", "property": "point defect", "of": {"defect": "Se on As's site", "site": ["As", "2a", 0.7189, 0.155, 0.2526]}, "method": {"name": "r²SCAN+rVV10 supercell at one k-point, searched from several starting structures in PBEsol, corrected for its size, and set against HSE06's band edges", "program": "VASP 6.6.1, with our DFT code for the band edges and the permittivity, and pydefect 0.10.1 for the correction", "known_error": "Twenty donors' levels were 0.15 eV from measured ones on average, but the seven deeper than 0.1 eV were 0.4 off and the worst 1.4; formation energies were 0.5 eV off for Schottky and Frenkel pairs, nearly all in halides, and a like calculation of neutral oxygen vacancies was 0.8 eV off."}, "notes": ["Only the nearest neighbours are listed, so longer bonds may be left out."], "caution": "Some of these results are doubtful; see the notes after them.", "values": {"host_band_gap_eV": 0.82, "stable_charges": [1, 0], "further_charges_may_be_stable": true, "transition_levels": [{"charges": "+1/0", "above_valence_band_eV": null, "below_conduction_band_eV": null}], "formation_energy_with_fermi_level_at_valence_band_top_eV": {"+1": 1.39, "0": null}, "formation_energy_with_fermi_level_in_mid_gap_eV": 1.8, "growth_for_these_energies": {"favours_the_defect": "most", "chemical_potentials_from_elements_at_0_K_eV": {"Se": -2.22, "As": -0.2}, "in_equilibrium_with": ["solid BaAs₃ from the Materials Project", "solid BaSe from the Materials Project"]}}, "structure": {"cell": {"a": 6.58, "b": 12.606, "c": 8.099, "beta": 127.96}, "sites": [["Ba", "2a", 0, 0.0771, 0], ["Ba", "2a", 0.2791, 0.2741, 0.5697], ["Ba", "2a", 0.5516, 0.4163, 0.2027], ["As", "2a", 0.1051, 0.4885, 0.2394], ["As", "2a", 0.4305, 0.0777, 0.9055], ["As", "2a", 0.5727, 0.1083, 0.4622], ["As", "2a", 0.7189, 0.155, 0.2526], ["As", "2a", 0.8529, 0.3439, 1.0026], ["As", "2a", 0.898, 0.3467, 0.7138]], "relaxed_in": "r²SCAN+rVV10", "starting_structure": "a measured one from the Crystallography Open Database"}, "ground_state": {"method": "r²SCAN+rVV10", "program": "our DFT code", "energy_above_hull_meV_per_atom": 0, "magnetic_order": "none"}, "notes_on_the_results": {"notes": ["Charges from +1 to −1 were calculated, in a supercell of 54 atoms whose images lie 10.4 Å apart. There, at one mean-value k-point, away from Γ, VASP relaxed 13 defect structures with PBEsol, and then, with r²SCAN+rVV10, the best at each charge that the defect held. A relaxation stops, often at its first step in the second functional, once it is predicted to gain under 4 meV more in the first or 8 meV in the second, and that gain is counted. One that runs out of steps may have up to 50 meV left. The size correction (after Kumagai and Oba) uses a static permittivity of 16 to 22 by axis. Of three sites it is on the one that is lowest at a charge of +1, by 0.01 and 0.20 eV in PBEsol. Its other charges were started only there, and on another site its levels may differ. Of the six sites that As has, only three were calculated.", "Aligned by the mean electrostatic potential, HSE06's valence-band top lies 0.19 eV below r²SCAN+rVV10's, and its conduction-band bottom 0.13 eV above r²SCAN+rVV10's, whose gap is 0.50 eV with the supercell's settings. Unless it is said below, a deep level stays put while those edges move, so its depth changes by that edge's shift.", "The level (+1/0) isn't settled: at a charge of 0, not every starting structure settled in the search for a distortion that traps its electron. It isn't known whether the defect can turn negative.", "At a charge of +1, it has 2 As at 2.45 to 2.53 Å, where As had 2 As at 2.43 to 2.48 Å.", "These further numbers aren't settled. A state at a charge of 0 isn't counted, since a carrier might trap itself more deeply. If it is counted, then by r²SCAN+rVV10's own states, at +1, 0 and −1, (+1/0) lies 0.23 eV below the conduction-band bottom.", "These numbers aren't settled, and are only for information. With the Fermi level at the valence-band top, the formation energy came out at 2.19 eV or less at a charge of 0. A bound isn't a run's energy, but that of the next charge with a weakly bound carrier added.", "The remaining notes are on the crystal's structure and ground state.", "At its size, the gap in r²SCAN+rVV10 is typically 20 to 40% too narrow, by our tests, and can be under half the real one."]}, "run_times": {"this_property": ["Our DFT code, r²SCAN single point (18 atoms, 18 k-points): 29 s on 4 vCPUs (AMD EPYC).", "Our DFT code, r²SCAN single point (18 atoms, 80 k-points): 26 s on 16 vCPUs (AMD EPYC).", "Our DFT code, r²SCAN single point with band energies, 2 runs (18 atoms, 48 k-points): 47 s (bands at 21 k-points) and 56 s (bands at 108 k-points) on 16 vCPUs (AMD EPYC).", "Our DFT code, r²SCAN single point with band energies (18 atoms, 40 k-points, bands at 4 k-points): 43 s on 4 vCPUs (AMD EPYC).", "Our DFT code, HSE06 single point with band energies (18 atoms, 32 k-points, bands at 5 k-points): 5.3 min on 32 vCPUs (AMD EPYC).", "Our DFT code, r²SCAN DFPT Γ-point phonons, permittivity and Born charges with their ground state (18 atoms, 80 k-points, 196-point k-mesh for the density and further k-points of its own for the field's response): 11 min on 16 vCPUs (AMD EPYC).", "pydefect, finite-size charge corrections, 12 runs: 2 to 3 s each on 4 vCPUs, summing to 28 s.", "Its runs, timed or not, include those on the perfect crystal, and any on an element, but not those behind its hull of competing phases."]}}